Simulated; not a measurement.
{"formula": "TiMnRhSi", "space_group": "F-43m", "property": "a calculation that gave no result", "of": {"calculation": "a search for hops corrected in HSE06", "settings": {"ion": "Mn", "by": "interstitial", "charge": 0, "directions": 1}}, "method": {"name": "a search for hops corrected in HSE06, for the crystal as relaxed in r²SCAN", "program": "dft"}, "notes": ["The remaining notes are on the crystal's structure and ground state.", "In an intermetallic compound, boride, carbide or silicide of a transition metal, the gap in r²SCAN can be too wide as well as too narrow."], "structure": {"cell": {"a": 5.856}, "sites": [["Ti", "4a", 0, 0, 0], ["Mn", "4c", 0.25, 0.25, 0.25], ["Rh", "4d", 0.75, 0.75, 0.75], ["Si", "4b", 0.5, 0.5, 0.5]], "relaxed_in": "r²SCAN", "starting_structure": "a calculated one from the Open Quantum Materials Database"}, "ground_state": {"method": "r²SCAN", "program": "dft", "energy_above_hull_meV_per_atom": 65, "magnetic_order": "none"}, "notes_on_the_results": {"notes": ["No barrier is given for interstitial Mn in a neutral cell, since HSE06's saddle wasn't reached in 10 steps. The search ran in the learned potential PET-OMat, in a supercell of 64 atoms that repeats every 10.1 Å, with the crystal's lattice held. The supercell is neutral, but its interstitial may pass charge to the crystal's bands, and a real one may be charged. The lattice is r²SCAN's, and HSE06's own could give another barrier. r²SCAN by the DFT code ran first, and put the saddle that seems to limit the path at 0.48 eV above one form of the interstitial, which needn't be the lowest in r²SCAN, with no correction for the cell's size. That isn't HSE06's value. As the potential relaxes it in this supercell, without DFT, the interstitial can rest in several forms. Form A is at (0.17, 0.17, 0.46), with 1 Mn at 1.91 Å, 1 Si at 2.02 Å and 1 Rh at 2.16 Å. Form B, which is 0.10 eV higher, is at (0.14, 0.25, 0.36), with 1 Mn at 1.87 Å, 1 Ti at 2.08 Å and 1 Si at 2.15 Å. In HSE06, form A is the lowest, and form B is 0.15 eV higher. Energies are counted from the interstitial's lowest form, and the potential's values, in the same supercell, are in brackets. Those values, all of the potential's other figures below and the lengths of the hops come from structures that the potential relaxed and DFT didn't. The interstitial's hop calculated in HSE06 is one from form A to form A, of 1.70 Å along ⟨110⟩, with its saddle at 1.21 eV (0.51). DFT's steps broke off before they had settled the saddle at 1.21 eV, so that energy is only the last step's, and is no result. The potential's own energies, on structures that it relaxed and DFT didn't, give 0.51 eV in this supercell. Taken as they stand, DFT's give a path in all three directions at 1.21 eV. That figure comes from a run that broke down, so it is no result. The path also needs 2 other kinds of hop, with lower saddles, which only the potential calculated. Within one search, any second potential only recalculates the energies, with no atom moved, and its figures aren't given here."]}, "run_times": {"this_calculation": ["HSE06 single point (4 atoms, 6×6×6 k-mesh): 4 s on 16 vCPUs (AMD EPYC).", "HSE06 single point, 15 runs (65 atoms, 2×2×2 k-mesh, spin-polarised): 98 s to 9.0 min each on 32 vCPUs, summing to 91 min.", "r²SCAN single point (4 atoms, 6×6×6 k-mesh): 4 s on 4 vCPUs (AMD EPYC).", "r²SCAN single point, 15 runs (65 atoms, 2×2×2 k-mesh, spin-polarised): 18 to 91 s each on 16 vCPUs, summing to 11 min.", "The learned potential PET-MAD, relaxations and nudged elastic bands for an interstitial's hops, then single points of the smaller cell in PET-OMat (65 atoms, at least 19 paths, minima and saddles relaxed again with 257 atoms): 4.3 h on 16 vCPUs (AMD EPYC).", "The learned potential PET-OMat, relaxations and nudged elastic bands for an interstitial's hops, then single points of the smaller cell in PET-MAD (65 atoms, at least 9 paths, minima and saddles relaxed again with 257 atoms): 17 min on 16 vCPUs (AMD EPYC).", "The learned potential PET-OMat, finite-difference Hessian to precondition DFT's steps, 3 runs (65 atoms): 45 to 47 s each on 4 vCPUs (AMD EPYC), summing to 2.3 min.", "Together these used 124 vCPU-hours."]}}